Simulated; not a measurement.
{"property": "formation energy and charge levels of a defect in a 2D semiconductor or insulator", "host": "monolayer WTe₂ (2H)", "formula": "WTe2", "defect": "Ru on a site of W", "symbol": "Ru_W", "series": ["Atoms on a site of W, in monolayer WTe₂, with what is put in changing", "Monolayers with Ru on the site of a cation, with the host changing"], "method": "Plane-wave PAW DFT in our DFT code, on a free-standing monolayer that repeats only in its plane, with no symmetry and no vibrations. r²SCAN+rVV10 made 70 rough relaxations in a cell of 36 sites at one k-point, from different sites, remade bonds, random moves and net spins, and from the lowest neutral shapes among 120 relaxations in a learned potential. The search had no starts from the learned potential PET-MAD. In 3,051 other cases its starts gave a neutral form over 0.1 eV (4% of a typical gap) below the other first starts' in 1.0%, and such a form of another defect in 2.4%. That test covered only neutral states. r²SCAN+rVV10 relaxed the lowest few at each charge in the main cell of 108 sites at Γ, and HSE06, which has no dispersion here, relaxed the lowest few of those, and each charge's shape at the next. r²SCAN+rVV10 also tried HSE06's lowest. rev-vdW-DF2 relaxed only r²SCAN+rVV10's lowest, or failing that HSE06's. Each of these three functionals has its own lattice, which is held. Forces were brought under 0.025 eV/Å. The charges from −2 to +2 were tried. The screened hybrid is a single point on HSE06's structure. It is r²SCAN with a share of exact exchange that follows the sheet's calculated screening, from 5% at short range to 100% at long range. Spin–orbit coupling is only in the values that name it, which are single points with any moment along the normal. Each listed charge's lowest state in the main cell was tested by our DFT code's search for lower electronic states. A charged cell is corrected to a lone defect by our own form of the dielectric-slab correction (after Komsa and others, Phys. Rev. X 4, 031044), with r²SCAN+rVV10's static polarisabilities and the far atoms' potentials.", "lab_check_and_known_error": "This kind missed its lab check for levels, sites and ionisation energies, and passed it for the type of doping. The levels were measured by tunnelling in Mo and W dichalcogenides on substrates, while these sheets are free, and are themselves uncertain by 0.1 to 0.35 eV. With spin–orbit shifts added, HSE06's one-electron levels missed 21 measured depths by 0.30 eV on average (14% of the gap, against a mark of 10%), mostly by being shallower, and ordered 87% of clearly different pairs rightly. Its charge transition levels missed 12 by 0.29 eV (15%), the screened hybrid's by 0.27 (14%), and both ordered only 55% rightly. HSE06 had the measured type of doping in 24 of 26 cases, and the site, shape or spin in 10 of 14, some of them measured on thicker crystals, and two hosts' ionisation energies missed by 3% on average. Before doubtful measurements were set aside those were 25 of 29, 10 of 15 and, for three hosts, 6%. No formation energy was checked against a measurement. In r²SCAN+rVV10, and mostly in Mo and W dichalcogenides, a cell about twice as large moved formation energies and levels by 0.02 eV on average (under 1% of the mean energy or gap), though a shallow carrier's can move by 0.2. In that functional VASP repeated 49 formation energies to 0.02 eV on average (0.7% of their mean size), and 99 levels to under 0.01 eV (0.3% of the gap). In 59 cases from across this kind, a search with three times the starts found an HSE06 state that was over 0.1 eV lower (4% of a typical gap) at 10 of 195 charges, by up to 0.85 eV, though at none in a Mo or W dichalcogenide.", "definitions": "A defect counts as named while its guests stay near their sites and no other atom leaves its own by most of a bond. Other defects of the same atoms, such as swaps, weren't searched in full. Charge transition levels are thermodynamic, between the lowest shapes and spins found at each charge, and include the weakly screened energy of charging a sheet in vacuum. Of the band gaps, only the screened hybrid's and G₀W₀'s have that energy too, so a level just beyond another method's edge (a negative depth) can be inside a free sheet's gap. The screened hybrid's depths can be a few tenths of an eV too large, as its gap is mostly wider than G₀W₀'s and lacks spin–orbit coupling. A substrate or a dielectric would narrow the gap, and make donors and acceptors shallower. A carrier spreads over the cell if its mean weight on the outer half of the atoms is over 60% of that on all. A charge that is only such a carrier isn't counted, and a method that doesn't hold a charge has no value for its levels. A defect that is positive at mid-gap acts as a donor, and one that is negative as an acceptor, while a neutral one may still be a deep trap. There two charges are given where a level lies within 0.1 eV, and a neutral defect's spread carrier counts as given up. The screening length is 2π times the in-plane polarisability. One-electron levels are Kohn–Sham eigenvalues above that method's valence band, aligned by the far atoms with no charge correction. They're among the ten bands on either side of the last filled one, less those that spread over the cell. Without spin or spin–orbit coupling each holds two electrons. HSE06's solid reservoirs have r²SCAN+rVV10's cells, which are scaled to its own minimum unless they hold layers, chains or molecules. In a limit that is rich in one of the host's elements, the monolayer sets the other's, and no further compound is considered. A method in which the monolayer is unstable against its elements has no such limits. Heights count from the bent sheet, and nearest atoms are in Å from the defect's middle, with z along the normal. Moments are Hirshfeld's. A small v is a vacancy.", "notes": ["This semiconducting 2H form of WTe₂ is metastable. In r²SCAN+rVV10 the 1T′ monolayer is 0.12 eV lower for each formula unit.", "HSE06 suits metals poorly, so its formation energies that rest on metallic Ru are less sure, though the levels don't rest on that. In HSE06, r²SCAN+rVV10 and rev-vdW-DF2 that metal has a cohesion of about 5.3, 6.7 and 7.2 eV an atom.", "In r²SCAN+rVV10 the level to the charge -2 lies well inside the conduction band, and isn't listed."], "host_values": {"lattice_constants_Å": {"HSE06": [3.52], "r²SCAN+rVV10": [3.538], "rev-vdW-DF2": [3.541]}, "bonds_in_HSE06_Å": {"W–Te": [2.71]}, "band_gap_eV": {"HSE06": 1.53, "screened hybrid": 1.9, "r²SCAN+rVV10": 1.18, "rev-vdW-DF2": 1.1, "r²SCAN+rVV10 with spin–orbit coupling": 0.86, "G₀W₀ from r²SCAN, on HSE06's structure": 1.71}, "valence_band_from_the_vacuum_eV": {"HSE06": -5.0, "screened hybrid": -5.2, "r²SCAN+rVV10": -4.88, "rev-vdW-DF2": -4.9, "r²SCAN+rVV10 with spin–orbit coupling": -4.59}, "static_screening_length_in_r²SCAN+rVV10_Å": 61.4, "carriers_trapped_by_the_perfect_sheet": {"about": "In the same cells and methods, the sheet with no defect was searched for a pair of holes or of electrons that traps itself, from joined atoms and broken bonds, and in HSE06 for a single carrier, from a few distortions. A positive depth means that they are lower trapped than in the band, and a negative one that the state is metastable. No barrier to trapping was calculated, and none of this was checked against a measurement.", "states": [{"carriers": "an electron", "structure_in_HSE06": "No bond is made or broken. The largest moment is 0.49 μB, on W.", "transition": "(0/-1)", "below_the_conduction_band_eV": {"HSE06": -0.28, "screened hybrid": -0.08}}]}, "formation_energy_eV_per_formula_unit": {"HSE06": -0.39, "r²SCAN+rVV10": 0.01, "rev-vdW-DF2": 0.06}}, "formation_energy_when_neutral_eV": {"from hcp Ru and bcc W": {"HSE06": 0.31, "r²SCAN+rVV10": 0.52, "rev-vdW-DF2": 0.6}, "on the two limits": "They are lower bounds, since a guest's own compounds with the host's elements may form first, which can raise them by several eV.", "W-rich, with Ru from hcp Ru": {"HSE06": 0.31}, "Te-rich, with Ru from hcp Ru": {"HSE06": -0.08}}, "charge_with_the_Fermi_level_at_mid_gap": {"HSE06": "0", "screened hybrid": "0", "r²SCAN+rVV10": "0", "rev-vdW-DF2": "0"}, "charges_stable_within_the_gap": {"HSE06": [1, 0, -1], "screened hybrid": [1, 0, -1]}, "charge_transition_levels": [{"transition": "(+2/+1)", "from_the_vacuum_eV": {"HSE06": -5.33, "screened hybrid": -5.27, "r²SCAN+rVV10": -5.29, "rev-vdW-DF2": -5.27, "r²SCAN+rVV10 with spin–orbit coupling": -5.25}, "above_the_valence_band_eV": {"HSE06": -0.33, "screened hybrid": -0.07, "r²SCAN+rVV10": -0.41, "rev-vdW-DF2": -0.38, "r²SCAN+rVV10 with spin–orbit coupling": -0.66}, "below_the_conduction_band_eV": {"HSE06": 1.85, "screened hybrid": 1.97, "r²SCAN+rVV10": 1.58, "rev-vdW-DF2": 1.47, "r²SCAN+rVV10 with spin–orbit coupling": 1.52}}, {"transition": "(+1/0)", "from_the_vacuum_eV": {"HSE06": -4.62, "screened hybrid": -4.57, "r²SCAN+rVV10": -4.6, "rev-vdW-DF2": -4.69, "r²SCAN+rVV10 with spin–orbit coupling": -4.57}, "above_the_valence_band_eV": {"HSE06": 0.38, "screened hybrid": 0.63, "r²SCAN+rVV10": 0.28, "rev-vdW-DF2": 0.21, "r²SCAN+rVV10 with spin–orbit coupling": 0.02}, "below_the_conduction_band_eV": {"HSE06": 1.15, "screened hybrid": 1.27, "r²SCAN+rVV10": 0.9, "rev-vdW-DF2": 0.89, "r²SCAN+rVV10 with spin–orbit coupling": 0.84}}, {"transition": "(0/-1)", "from_the_vacuum_eV": {"HSE06": -3.75, "screened hybrid": -3.73, "r²SCAN+rVV10": -3.78, "rev-vdW-DF2": -3.79, "r²SCAN+rVV10 with spin–orbit coupling": -3.76}, "above_the_valence_band_eV": {"HSE06": 1.25, "screened hybrid": 1.47, "r²SCAN+rVV10": 1.1, "rev-vdW-DF2": 1.1, "r²SCAN+rVV10 with spin–orbit coupling": 0.83}, "below_the_conduction_band_eV": {"HSE06": 0.28, "screened hybrid": 0.43, "r²SCAN+rVV10": 0.08, "rev-vdW-DF2": -0.01, "r²SCAN+rVV10 with spin–orbit coupling": 0.02}}], "agreement_of_the_methods": "HSE06, r²SCAN+rVV10 and rev-vdW-DF2 agree on the sign of the formation energy from the elements, and span 0.29 eV, or 48% of the largest. HSE06, screened hybrid, r²SCAN+rVV10 and rev-vdW-DF2 agree on its charge at mid-gap. From the vacuum, the 4 functionals' (+2/+1) levels span 0.06 eV, or 4% of HSE06's gap. From the vacuum, the 4 functionals' (+1/0) levels span 0.12 eV, or 8% of HSE06's gap. From the vacuum, the 4 functionals' (0/-1) levels span 0.06 eV, or 4% of HSE06's gap.", "states": [{"charge": 2, "method": "HSE06", "net_spin_μB": 0, "structure": "One Ru lies on a site of W, with 6 Te at 2.66 Å and 6 W at 3.54 Å.", "Bader_charges_e": ["Ru -0.20"], "one_electron_levels_in_the_gap_eV": {"HSE06": ["0.84: empty, 59% on W, 26% on Te, 15% on Ru", "1.08 (×2): empty, 44% on W, 36% on Te, 20% on Ru"], "r²SCAN+rVV10 with spin–orbit coupling": ["0.28 (×2): empty", "0.45 (×2): empty", "0.52 (×2): empty"]}, "charge_correction_eV": 2.62, "nearest_atoms": ["Ru 0.00 0.00 -0.01", "Te -1.74 -1.00 1.74", "Te 1.74 -1.00 1.74", "Te 0.00 2.01 1.74", "Te 1.74 -1.00 -1.75", "Te 0.00 2.01 -1.75", "Te -1.74 -1.01 -1.75", "W 3.54 0.01 0.00", "W -3.54 0.01 -0.01", "W 1.76 -3.07 0.00", "W -1.76 -3.07 -0.01", "W -1.78 3.06 -0.01", "W 1.78 3.06 0.00"]}, {"charge": 1, "method": "HSE06", "net_spin_μB": 1, "structure": "One Ru lies 0.25 Å sideways from a site of W, with 6 Te at 2.59 (×2) and 2.68 (×4) Å and 4 W at 3.30 (×2) and 3.56 (×2) Å.", "largest_moments_μB": ["W 0.37", "W 0.37", "Ru 0.14", "W 0.10", "W -0.06", "W -0.06"], "Bader_charges_e": ["Ru -0.18"], "one_electron_levels_in_the_gap_eV": {"HSE06": ["0.08: up, filled, 63% on W, 30% on Te, 7% on Ru", "1.16: up, empty, 53% on W, 30% on Te, 17% on Ru", "1.35: up, empty, 63% on W, 29% on Te, 9% on Ru", "0.98: down, empty, 63% on W, 28% on Te, 9% on Ru", "1.18: down, empty, 51% on W, 30% on Te, 18% on Ru"], "r²SCAN+rVV10 with spin–orbit coupling": ["0.43: empty", "0.56: empty", "0.59: empty", "0.75: empty"]}, "charge_correction_eV": 0.66, "nearest_atoms": ["Ru 0.00 0.00 0.00", "Te 0.26 2.09 1.67", "Te 1.94 -0.82 1.67", "Te 1.94 -0.82 -1.67", "Te 0.26 2.09 -1.67", "Te -1.60 -0.92 1.82", "Te -1.60 -0.92 -1.82", "W -1.57 -2.91 0.00", "W -3.30 0.09 0.00", "W -1.58 3.19 0.00", "W 1.97 -2.96 0.00", "W 2.10 3.25 0.00", "W 3.87 0.19 0.00"]}, {"charge": 0, "method": "HSE06", "net_spin_μB": 0, "structure": "One Ru lies 0.36 Å sideways from a site of W, with 6 Te at 2.57 (×2) and 2.69 (×4) Å and 4 W at 3.21 (×2) and 3.56 (×2) Å.", "Bader_charges_e": ["Ru -0.18"], "one_electron_levels_in_the_gap_eV": {"HSE06": ["0.34: filled, 64% on W, 30% on Te, 6% on Ru", "1.27: empty, 55% on W, 28% on Te, 17% on Ru"], "r²SCAN+rVV10 with spin–orbit coupling": ["0.17 (×2): filled", "0.66 (×2): empty"]}, "nearest_atoms": ["Ru 0.00 0.00 -0.01", "Te 0.39 2.10 1.63", "Te 2.02 -0.71 1.63", "Te 0.39 2.11 -1.64", "Te 2.02 -0.71 -1.64", "Te -1.54 -0.89 1.85", "Te -1.54 -0.89 -1.86", "W -1.50 -2.84 -0.01", "W -3.21 0.12 0.00", "W -1.47 3.24 0.00", "W 2.07 -2.89 -0.01", "W 2.28 3.28 0.00", "W 3.98 0.33 0.00"], "next_states_found": [{"higher_by_eV": {"HSE06": 0.23}, "net_spin_μB": 2, "structure": "One Ru lies 0.24 Å sideways from a site of W, with 6 Te at 2.62 (×2), 2.66 (×2) and 2.68 (×2) Å and 3 W at 3.28, 3.39 and 3.54 Å."}]}, {"charge": -1, "method": "HSE06", "net_spin_μB": 1, "structure": "One Ru lies 0.39 Å sideways from a site of W, with 6 Te at 2.58 (×2), 2.67 (×2) and 2.70 (×2) Å and 3 W at 3.15, 3.24 and 3.55 Å.", "largest_moments_μB": ["W 0.65", "Ru 0.23", "W 0.11", "W -0.08"], "Bader_charges_e": ["Ru -0.15"], "one_electron_levels_in_the_gap_eV": {"HSE06": ["0.40: up, filled, 62% on W, 31% on Te, 7% on Ru", "0.55: up, filled, 60% on W, 28% on Te, 12% on Ru", "0.41: down, filled, 63% on W, 29% on Te, 8% on Ru", "1.49: down, empty, 63% on W, 26% on Te, 11% on Ru"], "r²SCAN+rVV10 with spin–orbit coupling": ["0.24 (×2): filled", "0.38: filled"]}, "charge_correction_eV": 0.66, "nearest_atoms": ["Ru 0.00 0.00 0.00", "Te -2.03 -0.80 1.60", "Te -2.03 -0.80 -1.60", "Te -0.42 2.08 1.62", "Te -0.42 2.08 -1.62", "Te 1.51 -0.93 1.87", "Te 1.51 -0.93 -1.87", "W 3.15 0.14 0.00", "W 1.53 -2.86 0.00", "W 1.45 3.24 0.00", "W -4.01 0.27 0.00", "W -2.28 -3.02 0.00", "W -2.33 3.26 0.00"], "next_states_found": [{"higher_by_eV": {"HSE06": 0.18}, "net_spin_μB": 3, "structure": "One Ru lies 0.27 Å sideways from a site of W, with 6 Te at 2.60 (×2) and 2.69 (×4) Å and 4 W at 3.28, 3.31, 3.59 and 3.69 Å."}, {"higher_by_eV": {"HSE06": 0.22}, "net_spin_μB": 1, "structure": "One Ru lies 0.29 Å sideways from a site of W, with 6 Te at 2.59 (×2), 2.67 (×2) and 2.70 (×2) Å and 3 W at 3.24, 3.35 and 3.52 Å. Its moments are opposed (a broken-symmetry state), so this isn't a true gap between multiplets."}]}], "run_times": ["r²SCAN+rVV10 single point in our DFT code (36 atoms): 15 s on 4 vCPUs (AMD EPYC).", "r²SCAN+rVV10 rough relaxations of the search, up to eight in turn, in our DFT code, 15 runs (36 atoms): 81 to 2,444 s each on 4 vCPUs (AMD EPYC 9755).", "relaxations with a learned potential, and not DFT (36 atoms): 5 s on one shared H100.", "r²SCAN+rVV10 single point in our DFT code, 6 runs (108 atoms): 45 to 274 s each on 16 vCPUs (AMD EPYC, AMD EPYC 9755).", "r²SCAN+rVV10 relaxation in our DFT code, 14 runs (108 atoms): 179 to 959 s each on 16 vCPUs (AMD EPYC 9755).", "HSE06 single point in our DFT code (108 atoms): 13 s on one H100.", "HSE06 relaxation in our DFT code, 15 runs (108 atoms): 14 to 35 s each on one H100.", "HSE06 search for a lower electronic state in our DFT code, 4 runs (108 atoms): 47 to 70 s each on one H100.", "r²SCAN+rVV10 search for a lower electronic state in our DFT code, 4 runs (108 atoms): 620 to 1,059 s each on 16 vCPUs (AMD EPYC 9755).", "screened hybrid single point in our DFT code (108 atoms): 33 s on one H200.", "screened hybrid single point with a search for a lower electronic state in our DFT code, 4 runs (108 atoms): 57 to 157 s each on one H100.", "rev-vdW-DF2 single point in our DFT code (108 atoms): 26 s on 16 vCPUs (AMD EPYC).", "rev-vdW-DF2 relaxation with a search for a lower electronic state in our DFT code, 4 runs (108 atoms): 139 to 738 s each on 16 vCPUs (AMD EPYC 9755).", "r²SCAN+rVV10 spin–orbit single point in our DFT code (108 atoms): 17 s on one H200.", "r²SCAN+rVV10 spin–orbit single point with a search for a lower electronic state in our DFT code, 4 runs (108 atoms): 24 to 57 s each on one H100."]}